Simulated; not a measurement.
{"material": "amorphous SiO₂/largely crystalline HfO₂ with an oxide layer of 75% Ta and 25% V", "family": "dipole layers between amorphous silica and largely crystalline hafnia", "design": {"dopant": "Ta", "codopant": "V", "share": 25}, "added_cations_1e14_per_cm2": {"Ta": 5.44, "V": 1.81}, "method": "Learned potentials made this structure. NEP89 quenched the two films, and PET-MAD relaxed them, and then, with every mass set to 25 u, melted the middle of the stack at 5000 K, held it at 3200 K for 4.5 ps, cooled it to 1400 K in 9 ps and then to 100 K, and relaxed it. r²SCAN at 500 eV (PAW, Γ point, dipole correction) then relaxed it for up to 12 steps, towards 0.12 eV/Å. Atoms tagged 0 stayed where the potentials put them, and those tagged 2 moved as one body. The undoped stacks' and crystalline oxides' values were calculated beforehand in the DFT code, with the same PAW files. A threshold shift is the vacuum step of a blank, which is the same stack with a layer of HfO₂, less this stack's.", "check_against_measurements": "This method missed its check: for six elements, differences between mean shifts were 0.32 V off, where 0.25 was allowed and predicting no change gives 0.44. That supports a large change's direction, and not its size. The other quantities are unchecked. No measured shift was compared for V.", "limits": "There is no silicon channel, gate metal or fixed charge, and the layer was put at the interface by hand. The potentials have no explicit long-range electrostatics. PET-MAD's energies favour large dipoles more than r²SCAN's do, so it probably exaggerates differences between layers. The slab's free faces can set its gap. The melt's height is fixed by an assumed volume for each oxide, which the added thickness mostly repeats.", "note": "This is one small glass. Its step scatters from glass to glass by 0.6 to 1.2 V, depending on the layer, so only the mean of many is a prediction. A state's shares are as the DFT code divides it among the atoms, and another division would give other shares.", "zero_of_the_shifts": "The blank only adds HfO₂ to HfO₂, which should shift nothing, yet its vacuum step lies 0.26 ± 0.05 V from that of the stack with no layer, for an unknown cause. So the zero of these shifts is unsure by about that much, and those from the blank were mostly more negative than the measured ones. This layer's mean shift is negative from the blank and positive from the stack with no layer, so the calculation doesn't show which way it moves a threshold.", "threshold_shift_of_all_cells_V": {"mean": -0.199, "standard_error": 0.051, "cells": 126, "mean_from_the_stack_with_no_layer": 0.058}, "r2SCAN": {"vacuum_step_hafnia_less_silica_eV": -1.408, "slab_gap_eV": 2.735, "highest_filled_state_shares": {"O": 0.96, "Si": 0.0, "Hf": 0.04, "Ta": 0.0, "V": 0.0}, "lowest_empty_state_shares": {"O": 0.24, "Si": 0.0, "Hf": 0.02, "Ta": 0.06, "V": 0.68}, "threshold_shift_V": -0.177, "largest_force_left_eV_per_angstrom": 0.103, "dopants": {"Ta": {"effective_coordination_number": 5.15, "oxygen_bond_angstrom": 1.955, "share_of_its_oxygens_on_Si": 0.24, "share_of_its_oxygens_on_Hf": 0.59}, "V": {"effective_coordination_number": 3.4, "oxygen_bond_angstrom": 1.713, "share_of_its_oxygens_on_Si": 0.25, "share_of_its_oxygens_on_Hf": 0.25}}, "Si_O_Si_bridges": 42, "oxygens_on_one_Si": 12, "O_O_bonds": 0}, "structure_from_the_learned_potentials": {"cell_angstrom": [10.5, 10.5, 30.0], "elements": "O O Si O O O O Si O O O Si O O O Si O Si Si O O O O O O O Si O Si Si O O O Si O O Si O Si O Si O O O O Si O O Si O Si O O O O Si O O Si O O Si Si O O Si Si O Si Si O O O Hf O Hf O Hf Hf Hf Hf Hf O O O O O Hf O O O O O O O Hf O Hf O Hf O Hf O O Hf O Hf O Hf O O O Hf O O O O Hf O O O O O Hf O Hf Hf O O O Hf O Hf O O O O Hf O Hf O O O O O O O Ta O O O O O O O Ta O O V O Ta Ta V O O O Ta Ta O O O O", "tags": "0111011001111001111101001101100101010000011001100000110001111011000011011112221212222212111212112221222111221211112221221212112112111111222221211111111111111111111111111111", "positions_angstrom": [[8.967, 6.445, 8.376], [3.034, 0.592, 16.023], [1.059, 3.303, 12.021], [5.044, 6.84, 9.888], [9.405, 0.626, 8.262], [9.966, 9.712, 12.627], [9.134, 4.913, 10.458], [9.169, 3.607, 6.507], [5.308, 5.463, 5.548], [3.703, 5.724, 13.566], [8.068, 2.63, 12.523], [9.847, 8.167, 13.137], [5.966, 7.456, 12.353], [7.286, 8.563, 8.14], [1.901, 3.538, 7.789], [0.485, 0.339, 12.0], [8.574, 0.527, 10.788], [2.026, 4.321, 9.2], [9.602, 10.446, 9.69], [2.906, 9.507, 9.992], [4.008, 9.13, 7.629], [3.6, 4.746, 9.377], [6.119, 5.39, 7.981], [0.86, 5.498, 9.049], [6.299, 1.497, 10.943], [6.313, 9.859, 18.703], [3.455, 10.267, 8.624], [6.537, 2.13, 14.709], [3.065, 9.628, 11.631], [6.698, 5.622, 6.429], [3.082, 10.198, 5.467], [0.516, 0.261, 10.375], [2.336, 0.606, 7.8], [7.6, 1.242, 11.863], [7.866, 4.524, 6.082], [0.302, 1.905, 12.368], [9.377, 0.523, 6.635], [7.292, 7.122, 6.073], [1.704, 3.716, 6.186], [3.676, 7.601, 5.333], [1.979, 0.696, 6.206], [1.936, 10.399, 12.476], [9.808, 7.019, 11.973], [3.804, 6.419, 7.513], [4.608, 0.813, 9.147], [2.813, 4.46, 14.103], [5.92, 9.319, 10.377], [8.884, 2.026, 6.183], [8.414, 7.812, 9.05], [9.402, 3.874, 8.092], [4.685, 5.792, 8.704], [0.396, 0.261, 6.058], [1.538, 3.404, 10.459], [2.388, 3.463, 12.925], [2.661, 4.949, 5.624], [9.754, 5.168, 8.997], [0.123, 4.007, 5.825], [0.128, 4.548, 12.472], [7.084, 0.61, 14.68], [7.049, 3.827, 17.232], [7.594, 7.358, 10.369], [7.172, 8.71, 6.506], [9.373, 5.436, 11.965], [3.061, 3.623, 15.455], [8.358, 9.813, 6.137], [4.127, 9.036, 6.012], [3.829, 6.07, 5.93], [2.122, 2.226, 5.63], [6.072, 7.745, 10.766], [5.308, 0.316, 10.551], [5.762, 9.239, 5.84], [9.564, 8.845, 9.453], [1.703, 5.502, 14.839], [5.805, 0.399, 20.427], [3.963, 4.565, 21.018], [3.948, 9.552, 23.132], [0.447, 5.67, 24.612], [2.196, 1.715, 24.235], [7.806, 8.5, 19.322], [7.444, 4.308, 23.142], [7.216, 3.271, 19.22], [2.197, 6.967, 24.24], [9.187, 5.718, 22.66], [7.449, 8.115, 24.667], [9.184, 0.467, 22.649], [0.446, 8.113, 24.663], [6.419, 7.201, 18.256], [0.446, 4.304, 23.137], [0.491, 1.699, 20.235], [7.596, 1.693, 20.428], [8.692, 5.752, 16.508], [5.699, 8.437, 22.851], [7.487, 7.02, 20.691], [2.195, 5.717, 22.657], [5.352, 2.124, 19.317], [9.764, 7.293, 17.061], [7.444, 2.862, 24.664], [7.446, 9.554, 23.132], [9.193, 3.191, 22.848], [6.001, 5.568, 16.873], [9.196, 8.437, 22.848], [0.445, 9.552, 23.133], [7.441, 0.42, 24.606], [0.5, 5.239, 20.934], [6.95, 6.76, 13.89], [7.434, 9.688, 21.0], [9.192, 1.717, 24.234], [5.695, 3.191, 22.851], [2.039, 0.373, 20.521], [5.698, 5.719, 22.658], [4.139, 7.128, 20.684], [0.48, 4.022, 16.963], [9.124, 5.643, 20.444], [8.21, 8.801, 17.133], [3.948, 0.418, 24.605], [2.198, 3.188, 22.845], [0.447, 2.861, 24.657], [9.398, 0.724, 20.61], [5.694, 0.468, 22.647], [3.947, 8.112, 24.662], [2.209, 0.001, 18.447], [2.197, 8.438, 22.848], [7.362, 4.459, 20.976], [5.698, 6.966, 24.245], [0.414, 9.768, 21.078], [2.213, 8.468, 17.504], [5.694, 1.713, 24.235], [9.43, 7.164, 19.015], [8.862, 3.402, 15.038], [0.438, 0.42, 24.605], [5.698, 6.036, 20.581], [4.326, 0.113, 11.823], [2.333, 6.228, 20.478], [3.999, 10.108, 20.906], [6.1, 10.158, 15.583], [0.512, 1.206, 16.661], [7.443, 5.671, 24.622], [9.195, 6.968, 24.244], [3.943, 2.86, 24.664], [3.946, 4.304, 23.139], [2.193, 0.465, 22.652], [2.958, 8.085, 15.48], [3.946, 5.67, 24.614], [3.033, 2.163, 20.467], [8.946, 4.316, 18.987], [8.062, 5.299, 12.924], [4.215, 8.806, 17.508], [2.505, 7.256, 13.97], [8.573, 7.916, 14.111], [8.724, 1.926, 17.705], [8.537, 0.383, 15.424], [5.711, 3.729, 12.805], [4.036, 5.596, 16.84], [3.117, 8.186, 12.393], [7.254, 0.211, 13.108], [3.83, 3.405, 19.436], [9.18, 10.107, 18.964], [5.537, 4.679, 19.016], [6.993, 3.56, 13.703], [2.569, 4.954, 18.9], [9.408, 0.198, 17.071], [2.223, 4.806, 16.829], [2.179, 1.25, 17.167], [6.086, 7.384, 15.696], [6.473, 5.026, 14.904], [1.231, 6.627, 17.079], [9.057, 3.794, 16.737], [5.935, 8.854, 16.963], [2.873, 2.835, 17.773], [0.294, 9.137, 16.913], [1.928, 7.788, 19.336], [0.698, 7.839, 13.967]]}, "structure_after_r2SCAN": {"cell_angstrom": [10.5, 10.5, 30.0], "elements": "O O Si O O O O Si O O O Si O O O Si O Si Si O O O O O O O Si O Si Si O O O Si O O Si O Si O Si O O O O Si O O Si O Si O O O O Si O O Si O O Si Si O O Si Si O Si Si O O O Hf O Hf O Hf Hf Hf Hf Hf O O O O O Hf O O O O O O O Hf O Hf O Hf O Hf O O Hf O Hf O Hf O O O Hf O O O O Hf O O O O O Hf O Hf Hf O O O Hf O Hf O O O O Hf O Hf O O O O O O O Ta O O O O O O O Ta O O V O Ta Ta V O O O Ta Ta O O O O", "tags": "0111011001111001111101001101100101010000011001100000110001111011000011011112221212222212111212112221222111221211112221221212112112111111222221211111111111111111111111111111", "positions_angstrom": [[8.967, 6.445, 8.376], [3.614, 0.822, 15.858], [1.172, 3.328, 12.015], [5.065, 6.851, 9.884], [9.405, 0.626, 8.262], [10.104, 9.728, 12.587], [9.188, 4.935, 10.476], [9.169, 3.607, 6.507], [5.308, 5.463, 5.548], [3.915, 5.799, 13.439], [8.195, 2.733, 12.411], [10.051, 8.2, 13.122], [6.021, 7.538, 12.352], [7.286, 8.563, 8.14], [1.901, 3.538, 7.789], [0.592, 0.374, 11.965], [8.656, 0.56, 10.769], [2.033, 4.331, 9.188], [9.66, 10.444, 9.675], [2.922, 9.519, 9.984], [4.008, 9.13, 7.629], [3.602, 4.756, 9.379], [6.119, 5.39, 7.981], [0.86, 5.498, 9.049], [6.375, 1.524, 10.903], [6.814, 10.084, 18.61], [3.455, 10.267, 8.624], [6.945, 2.287, 14.749], [3.146, 9.667, 11.599], [6.698, 5.622, 6.429], [3.082, 10.198, 5.467], [0.584, 0.276, 10.342], [2.336, 0.606, 7.8], [7.697, 1.328, 11.804], [7.866, 4.524, 6.082], [0.419, 1.931, 12.363], [9.377, 0.523, 6.635], [7.292, 7.122, 6.073], [1.704, 3.716, 6.186], [3.676, 7.601, 5.333], [1.979, 0.696, 6.206], [2.037, 10.436, 12.463], [10.019, 7.056, 11.951], [3.804, 6.419, 7.513], [4.608, 0.813, 9.147], [3.049, 4.533, 14.002], [5.967, 9.338, 10.343], [8.884, 2.026, 6.183], [8.414, 7.812, 9.05], [9.402, 3.874, 8.092], [4.685, 5.792, 8.704], [0.396, 0.261, 6.058], [1.584, 3.397, 10.442], [2.524, 3.513, 12.884], [2.661, 4.949, 5.624], [9.754, 5.168, 8.997], [0.123, 4.007, 5.825], [0.264, 4.588, 12.459], [7.476, 0.765, 14.652], [7.549, 4.019, 17.148], [7.622, 7.361, 10.382], [7.172, 8.71, 6.506], [9.533, 5.489, 11.943], [3.387, 3.752, 15.364], [8.358, 9.813, 6.137], [4.127, 9.036, 6.012], [3.829, 6.07, 5.93], [2.122, 2.226, 5.63], [6.095, 7.766, 10.751], [5.374, 0.343, 10.519], [5.762, 9.239, 5.84], [9.578, 8.843, 9.451], [1.958, 5.583, 14.764], [6.383, 0.716, 20.285], [4.527, 4.929, 20.861], [4.535, 9.963, 22.975], [1.033, 6.082, 24.455], [2.782, 2.127, 24.078], [8.396, 8.798, 19.196], [8.03, 4.719, 22.985], [7.727, 3.601, 19.15], [2.783, 7.379, 24.083], [9.773, 6.129, 22.504], [8.035, 8.527, 24.51], [9.771, 0.878, 22.492], [1.033, 8.525, 24.506], [6.895, 7.425, 18.243], [1.032, 4.716, 22.98], [1.059, 2.015, 19.997], [8.174, 2.014, 20.276], [9.13, 5.95, 16.378], [6.286, 8.849, 22.694], [8.09, 7.365, 20.589], [2.782, 6.128, 22.5], [5.891, 2.423, 19.219], [10.203, 7.518, 16.814], [8.03, 3.274, 24.508], [8.032, 9.965, 22.975], [9.779, 3.603, 22.692], [6.435, 5.734, 16.823], [9.782, 8.849, 22.691], [1.032, 9.964, 22.977], [8.027, 0.832, 24.45], [1.056, 5.536, 20.805], [7.115, 6.872, 13.825], [8.05, 10.043, 20.847], [9.778, 2.128, 24.078], [6.281, 3.602, 22.694], [2.614, 0.717, 20.342], [6.284, 6.131, 22.502], [4.685, 7.47, 20.511], [0.938, 4.132, 16.892], [9.693, 5.954, 20.265], [8.685, 9.014, 17.009], [4.534, 0.829, 24.448], [2.784, 3.599, 22.689], [1.033, 3.272, 24.501], [9.978, 1.042, 20.422], [6.28, 0.879, 22.49], [4.533, 8.524, 24.506], [2.721, 0.271, 18.263], [2.783, 8.849, 22.691], [7.904, 4.83, 20.831], [6.284, 7.378, 24.088], [0.998, 10.129, 20.918], [2.651, 8.674, 17.38], [6.281, 2.125, 24.078], [9.949, 7.414, 18.799], [9.284, 3.607, 14.886], [1.025, 0.832, 24.448], [6.265, 6.423, 20.389], [4.407, 0.146, 11.8], [2.897, 6.514, 20.35], [4.57, 10.463, 20.762], [6.529, 10.331, 15.589], [1.06, 1.377, 16.418], [8.03, 6.082, 24.466], [9.782, 7.379, 24.087], [4.53, 3.271, 24.508], [4.533, 4.716, 22.982], [2.78, 0.876, 22.495], [3.321, 8.216, 15.33], [4.533, 6.081, 24.457], [3.583, 2.512, 20.405], [9.471, 4.584, 18.853], [8.204, 5.396, 12.873], [4.644, 8.994, 17.411], [2.72, 7.323, 13.91], [8.751, 7.981, 14.058], [9.291, 2.134, 17.506], [8.988, 0.558, 15.258], [5.858, 3.76, 12.886], [4.476, 5.705, 16.731], [3.211, 8.202, 12.286], [7.435, 0.336, 13.088], [4.354, 3.701, 19.31], [9.754, 10.374, 18.791], [6.052, 4.975, 18.882], [7.227, 3.683, 13.659], [3.032, 5.191, 18.794], [9.938, 0.423, 16.881], [2.628, 4.998, 16.758], [2.719, 1.498, 16.961], [6.474, 7.536, 15.681], [6.746, 5.15, 14.87], [1.673, 6.814, 16.968], [9.515, 3.999, 16.579], [6.384, 9.023, 16.942], [3.41, 3.052, 17.689], [0.784, 9.348, 16.755], [2.396, 8.041, 19.214], [0.864, 7.886, 14.038]]}, "run_times": ["melt and quench of 2 cells with the learned potential PET-MAD, 64 runs (172 atoms): 2,149 to 5,078 s each on 4 vCPUs (AMD EPYC, Intel Xeon).", "r²SCAN relaxation, 128 runs (172 atoms): 144 to 738 s each on 16 vCPUs (AMD EPYC, Intel Xeon).", "HSE06 single point, 4 runs (172 atoms): 580 to 1,245 s each on 16 vCPUs (AMD EPYC, Intel Xeon)."]}